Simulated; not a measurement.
{"formula": "LiBa2LaTe4", "space_group": "P2/m", "property": "band gap", "method": {"name": "HSE06, without phonons or spin–orbit coupling, but for the values that name the coupling", "program": "dft", "known_error": "In our tests on 150 semiconductors to which it gave 1 to 4 eV, HSE06 missed the measured gap by 0.3 eV on average, and was up to about 1 eV too narrow in ionic ones."}, "notes": ["The change that spin–orbit coupling makes to the gap is from HSE06 made self-consistent with it.", "In our tests on 16 gaps under 4 eV, HSE06 with the coupling was 0.2 eV narrower than measured on average, and it can be 1 eV narrower in an ionic crystal."], "values": {"band_gap_eV": 1.55, "gap_type": "direct", "valence_top_at": "Γ", "conduction_bottom_at": "Γ", "least_direct_gap_eV": 1.55, "band_gap_with_spin_orbit_eV": 1.3, "least_direct_gap_with_spin_orbit_eV": 1.3}, "structure": {"cell": {"a": 8.131, "b": 4.762, "c": 8.204, "beta": 109.09}, "sites": [["Li", "1a", 0, 0, 0], ["Ba", "1f", 0, 0.5, 0.5], ["Ba", "1g", 0.5, 0, 0.5], ["La", "1e", 0.5, 0.5, 0], ["Te", "2m", 0.2553, 0, 0.7754], ["Te", "2n", 0.2432, 0.5, 0.2247]], "relaxed_in": "r²SCAN+rVV10", "starting_structure": "a calculated one from the Alexandria database"}, "ground_state": {"method": "r²SCAN+rVV10", "program": "dft", "energy_above_hull_meV_per_atom": 73, "band_gap_eV": 1.25, "band_gap_with_spin_orbit_eV": 1.03, "magnetic_order": "none"}, "run_times": {"this_property": ["HSE06 single point with band energies (8 atoms, 54 k-points, bands at 7 k-points): 22 s on 16 vCPUs (Intel Xeon).", "HSE06 single point (8 atoms, 12 k-points): 7 s on 16 vCPUs (Intel Xeon).", "HSE06+SOC single point (8 atoms, 12 k-points): 33 s on 16 vCPUs (Intel Xeon).", "Together these used 17 vCPU-minutes."]}}